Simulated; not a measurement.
{"formula": "AgPS", "space_group": "Pnma", "property": "elastic stiffness", "method": {"name": "r²SCAN, from the stresses under strains of about 1% with the atoms relaxed, at 0 K", "program": "dft", "known_error": "In our tests of r²SCAN on semiconductors and insulators without moments, the bulk modulus was typically 6% from the measured one (167 crystals), and the shear modulus 4%, mostly too high (57)."}, "notes": ["The constants are the independent ones, in Voigt's notation, with x along a and y in the plane of a and b.", "The first three moduli are a polycrystal's, as Hill's means of Reuss's and Voigt's bounds, and they give the sound speeds and the Debye temperature. The hydrostatic bulk modulus is a single crystal's, in the limit of zero pressure. The minimum conductivity is Cahill's estimate of what vibrations alone would carry in the same solid fully disordered, at high temperature, and isn't the crystal's.", "An elastically stable crystal can still have unstable vibrations.", "The remaining notes are on the crystal's structure and ground state.", "r²SCAN puts Cu's and Ag's filled d levels too high, so such a compound's gap is typically 0.6 to 1.1 eV too narrow, and can close."], "caution": "Some of these results are doubtful; see the notes after them.", "structure": {"cell": {"a": 11.992, "b": 3.541, "c": 5.878}, "sites": [["Ag", "4c", 0.1468, 0.25, 0.0913], ["P", "4c", 0.0013, 0.25, 0.3739], ["S", "4c", 0.3428, 0.25, 0.2666]], "relaxed_in": "r²SCAN", "starting_structure": "a calculated one from the Alexandria database"}, "values": {"bulk_modulus_GPa": 60.5, "shear_modulus_GPa": 19.1, "young_modulus_GPa": 51.9, "poisson_ratio": 0.36, "elastically_stable": true, "elastic_constants_GPa": {"C11": 129, "C12": 24.9, "C13": 61.9, "C22": 89.1, "C23": 35.9, "C33": 94.7, "C44": 27.5, "C55": 24.5, "C66": 4.9}, "density_g_per_cm3": 4.55, "hydrostatic_bulk_modulus_GPa": 59.0, "bulk_modulus_bounds_GPa": [59.0, 62.0], "shear_modulus_bounds_GPa": [14.2, 24.0], "universal_anisotropy_index": 3.5, "bulk_over_shear_modulus": 3.17, "young_moduli_along_x_y_z_GPa": [88.1, 75.5, 58.1], "linear_compressibilities_along_x_y_z_per_TPa": [3.8, 8.15, 4.99], "longitudinal_sound_speed_km_per_s": 4.35, "transverse_sound_speed_km_per_s": 2.05, "mean_sound_speed_km_per_s": 2.31, "debye_temperature_K": 250, "minimum_lattice_thermal_conductivity_W_per_m_K": 0.62}, "ground_state": {"method": "r²SCAN", "program": "dft", "energy_above_hull_meV_per_atom": 35, "magnetic_order": "none"}, "notes_on_the_results": {"notes": ["The crystal is so anisotropic that its polycrystal's shear modulus, and what follows from that, is only a rough guide."]}, "run_times": {"this_property": ["r²SCAN relaxation in a fixed cell for the elastic constants, 7 runs (12 atoms, 1,368 k-points): from 35 s (1 step) to 3.6 min (6 steps) on 16 vCPUs (AMD EPYC), summing to 19 min.", "r²SCAN single point for the elastic constants (12 atoms, 1,368 k-points): 21 s on 16 vCPUs (AMD EPYC).", "Together these used 5.2 vCPU-hours."]}}